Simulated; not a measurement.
{"formula": "CaP3", "space_group": "C2/m", "property": "elastic stiffness", "method": {"name": "r²SCAN, from the stresses under strains of about 1% with the atoms relaxed, at 0 K", "program": "dft", "known_error": "In our tests of r²SCAN on semiconductors and insulators without moments, the bulk modulus was typically 6% from the measured one (167 crystals), and the shear modulus 4%, mostly too high (57)."}, "notes": ["The constants are the independent ones, in Voigt's notation, with x along a and y in the plane of a and b.", "The first three moduli are a polycrystal's, as Hill's means of Reuss's and Voigt's bounds, and they give the sound speeds and the Debye temperature. The hydrostatic bulk modulus is a single crystal's, in the limit of zero pressure. The minimum conductivity is Cahill's estimate of what vibrations alone would carry in the same solid fully disordered, at high temperature, and isn't the crystal's.", "An elastically stable crystal can still have unstable vibrations."], "caution": "The crystal's structure or ground state is in some doubt; see the notes after the results.", "values": {"bulk_modulus_GPa": 57.5, "shear_modulus_GPa": 31.8, "young_modulus_GPa": 80.6, "poisson_ratio": 0.27, "elastically_stable": true, "elastic_constants_GPa": {"C11": 115, "C12": 25.1, "C13": 30.5, "C22": 126, "C23": 35.3, "C33": 98.8, "C44": 35.1, "C55": 31.5, "C66": 21.1, "C15": -13.1, "C25": -2.3, "C35": 3.8, "C46": -8.6}, "density_g_per_cm3": 2.69, "hydrostatic_bulk_modulus_GPa": 57.1, "bulk_modulus_bounds_GPa": [57.1, 57.9], "shear_modulus_bounds_GPa": [29.5, 34.1], "universal_anisotropy_index": 0.79, "bulk_over_shear_modulus": 1.81, "young_moduli_along_x_y_z_GPa": [97.6, 111, 82.2], "linear_compressibilities_along_x_y_z_per_TPa": [6.18, 4.98, 6.35], "longitudinal_sound_speed_km_per_s": 6.1, "transverse_sound_speed_km_per_s": 3.44, "mean_sound_speed_km_per_s": 3.83, "debye_temperature_K": 416, "minimum_lattice_thermal_conductivity_W_per_m_K": 0.96}, "structure": {"cell": {"a": 11.104, "b": 7.363, "c": 4.342, "beta": 112.33}, "sites": [["Ca", "4i", 0.1823, 0, 0.0491], ["P", "4i", 0.3994, 0, 0.8042], ["P", "8j", 0.0934, 0.2541, 0.4671]], "relaxed_in": "r²SCAN", "starting_structure": "a calculated one from the Alexandria database"}, "ground_state": {"method": "r²SCAN", "program": "dft", "energy_above_hull_meV_per_atom": 34, "magnetic_order": "none"}, "notes_on_the_results": {"notes": ["The remaining notes are on the crystal's structure and ground state.", "The crystal lies 34 meV per atom above another structure of this formula, one from the Materials Project in space group P-1.", "At its size, the gap in r²SCAN is typically 20 to 40% too narrow, by our tests, and can be under half the real one."]}, "run_times": {"this_property": ["r²SCAN relaxation in a fixed cell for the elastic constants, 9 runs (8 atoms, 324 k-points): from 5 s (4 steps) to 52 s (6 steps) on 16 vCPUs, summing to 2.9 min.", "r²SCAN single point for the elastic constants (8 atoms, 324 k-points): 14 s on 4 vCPUs (Intel Xeon).", "Together these used 47 vCPU-minutes."]}}